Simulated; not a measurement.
{"formula": "Cs2Mn(SO4)F3", "space_group": "P2_1/c", "property": "magnetic ordering temperature, exchange couplings and magnons", "method": {"name": "r²SCAN+U (U = 1.7 eV on Mn) fit to collinear orders' energies, with a classical Monte Carlo", "program": "The DFT code and UppASD 6.0.2", "known_error": "On oxides and fluorides with a U it was mostly too low, and came within a quarter of the measured ordering temperature for 7 of 9 in our first test but only 1 of 11 in a second, where it gave 0.1 to 2 times the measured one, and it was far too high for a ferromagnetic iodide."}, "notes": ["These values belong to the calculated collinear order, which may well not be the real one, and another order would have others.", "The couplings are from the energies of collinear orders, with the relaxed crystal held. 10 runs were made, in cells of up to 88 atoms. The k-meshes have 8 to 12 points.", "The Curie–Weiss temperature is much rougher than an ordering temperature, and can have the wrong sign where couplings compete.", "A coupling's neighbours are the number of such pairs that an atom of its first site has, on average.", "With the same couplings, quantum spins S would have mean-field and Curie–Weiss temperatures (S + 1)/S times as large as these classical ones.", "With a U the couplings and magnons may still be too strong. Classical spins order too low, which can hide that in the temperature.", "An element's sites are numbered as they come in the structure.", "The remaining notes are on the crystal's structure and ground state.", "In our tests on oxides, the gap in r²SCAN with a U missed measured ones by 0.5 eV on average, and was about as often too wide as too narrow.", "r²SCAN+U can choose the wrong magnetic order, or give one to a crystal that really has none."], "caution": "Some of these results are doubtful; see the notes after them.", "values": {"neel_temperature_K": null, "mean_field_temperature_K": 18, "curie_weiss_temperature_K": -18, "model_keeps_the_order": true, "magnon_bandwidth_meV": 2.3, "fastest_magnon_speed_km_per_s": 1.3, "mean_spins_with_what_they_induce_μB": {"Mn1": 4.0, "Mn2": 4.0}, "chief_couplings": [{"pair": "Mn1–Mn2", "distance_Å": 3.71, "neighbours": 2, "spins": "opposed", "J_meV": -2.3}, {"pair": "Mn2–Mn2", "distance_Å": 7.43, "neighbours": 2, "spins": "parallel", "J_meV": -0.02}]}, "structure": {"cell": {"a": 7.427, "b": 11.654, "c": 9.235, "beta": 92.79}, "sites": [["Cs", "4e", 0.2061, 0.1859, 0.3282], ["Cs", "4e", 0.286, 0.6879, 0.8208], ["Mn", "2a", 0, 0, 0], ["Mn", "2b", 0.5, 0, 0], ["S", "4e", 0.2519, 0.0023, 0.7066], ["O", "4e", 0.1048, 0.0492, 0.7936], ["O", "4e", 0.1856, 0.5924, 0.1149], ["O", "4e", 0.3303, 0.0954, 0.6244], ["O", "4e", 0.3965, 0.5491, 0.3102], ["F", "4e", 0.0254, 0.6529, 0.4627], ["F", "4e", 0.2378, 0.0042, 0.0906], ["F", "4e", 0.482, 0.1519, 0.9517]], "relaxed_in": "r²SCAN+U (U = 1.7 eV on Mn)", "starting_structure": "a measured one from the Crystallography Open Database"}, "ground_state": {"method": "r²SCAN+U", "program": "dft", "energy_above_hull_meV_per_atom": 0, "magnetic_order": "antiferromagnetic"}, "notes_on_the_results": {"notes": ["They are fitted to E = −Σ J e·e over pairs of unit vectors, so a positive J favours parallel spins. There are 5 couplings, out to 7.4 Å, which take in those of longer bonds. Of the couplings, 3 are too small to tell from none, and taken as none. The fit misses the energies by 0.00 meV per spin, where those energies span 4.6 meV per spin.", "All of one atom's couplings add up to: Mn1 +4.59, Mn2 +4.55 meV. In such a sum each counts as positive where it favours this order. In the model, parallel spins lie 4.6 meV per spin above this order, with the structure held.", "In the model this order is stable against every small turn, so no spiral, canting or other order lies lower.", "In a classical Monte Carlo (UppASD) it orders at 0.52 K, against 18 K in mean field. Its couplings of over a twentieth of the strongest join the spins only into chains. The Monte Carlo's figure then rests on what little holds the order together, and on the shape of the sample that was simulated, so it isn't given as a value. Whether and where the real crystal orders would also depend on quantum fluctuations and on the anisotropy, which is left out.", "The magnons are from linear spin-wave theory without anisotropy. The long waves' speed in the slowest direction couldn't be settled."]}, "run_times": {"this_property": ["r²SCAN+U single point, 10 runs (spin-polarised): from 17 s (44 atoms, 12 k-points) to 62 s (88 atoms, 8 k-points) on 16 vCPUs (AMD EPYC), summing to 6.3 min.", "UppASD, classical Heisenberg Monte Carlo temperature scan with the model's ground state and spin waves (4 spins and 6 couplings per cell, supercells of some thousands of spins): 21 s on 16 vCPUs (Intel Xeon).", "Together these used 1.8 vCPU-hours."]}}